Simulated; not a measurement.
{"formula": "Co2TeO3", "space_group": "C2/c", "property": "altermagnetism and spin splitting", "method": {"name": "r²SCAN+U (U = 2.3 eV on Co)", "program": "dft", "known_error": "Its classing of a given order agreed with a second analysis for all 137 antiferromagnets in our tests, so it is as sure as the calculated order and structure."}, "notes": ["In the calculated order, spins are opposed in all of the Co–Co pairs at 2.84 Å and in none at 3.25 Å. The real crystal's pattern can be another.", "The values leave out spin–orbit coupling.", "The remaining notes are on the crystal's structure and ground state.", "In our tests on oxides, the gap in r²SCAN with a U missed measured ones by 0.5 eV on average, and was about as often too wide as too narrow.", "r²SCAN+U can choose the wrong magnetic order, or give one to a crystal that really has none."], "structure": {"cell": {"a": 10.802, "b": 5.544, "c": 6.579, "beta": 121.24}, "sites": [["Co", "8f", 0.1817, 0.1299, 0.2776], ["Te", "4e", 0, 0.5805, 0.25], ["O", "4e", 0, 0.2216, 0.25], ["O", "8f", 0.2251, 0.4896, 0.3792]], "relaxed_in": "r²SCAN+U (U = 2.3 eV on Co)", "starting_structure": "a calculated one from the Alexandria database"}, "values": {"is_altermagnet": false, "largest_spin_moment_within_a_sphere_μB": 2.44, "best_other_order_less_best_altermagnet_meV_per_magnetic_atom": -4.2}, "ground_state": {"method": "r²SCAN+U", "program": "dft", "energy_above_hull_meV_per_atom": 250, "magnetic_order": "antiferromagnetic"}, "notes_on_the_results": {"notes": ["It isn't an altermagnet, since a translation takes one spin's atoms to the other's, which makes the two spins' bands the same at every k-point. Of the orders that were searched, the best altermagnet lies 4.2 meV per Co higher. That compares the best order of each sort on the structure and k-points of the search's rougher runs, and so leaves out what each gains by relaxing."]}}